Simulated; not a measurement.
{"subject": "A step of wet etching: the Ge–O bond of GeF₃–OSi(OH)₃, attacked in water by HF with H₃O⁺, with 3 further water molecules", "context": "The cluster is a free molecule that stands for one site of a silicate of Ge, with no lattice to hold it. The etchant is met in acidified HF. Clusters and etchants are crossed systematically, so this needn't be a workable etch, and one step's rate isn't a film's etch rate.", "cluster_smiles": "O[Si](O)(O)[O:2][Ge:1]([F])([F])[F]", "etchant_smiles": "[FH:3].[OH3+]", "numbered_atoms": "1 is the centre, 2 leaves it, and 3 or an atom like it attacks. Protons on N, O, S and halogens are free to move, so the names are of the starting forms.", "total_charge": 1, "method": {"search": "A learned potential (OrbMol-v2), with a correction for the solvent that we fitted to DFT, searched at random for the complexes, intermediates and saddles, with protons passing directly or by way of the other molecules. It kept only paths on which the named etchant breaks the named bond, though a water may bind the centre too, and which leave the cluster's other bonds whole. So an attack by another of the molecules, on another bond or on a capping group may be faster. Most of that search ran on a quicker network that we taught to copy the potential, which then refined the lowest. All structures are closed shells, so no path by way of radicals, or of the solid's own electrons and holes, was searched.", "structures_and_vibrations": "B3LYP-D4 in PySCF, in a C-PCM continuum of water with SMD's radii (but at least 2 Å for metals), then converged the lowest candidates, followed each saddle downhill to both its ends by relaxations in short steps, and gave the vibrations, by differences of its forces. Its basis is def2-SVP on H to F, and def2-TZVP on heavier atoms without the main groups' f functions, with diffuse functions on N, chalcogens and halogens. Every structure, vibration and energy here is from DFT or beyond. ", "energies": "Final energies are single points by PySCF, in the def2-TZVPD basis with density fitting, in SMD's continuum of water at 25 °C, with SMD18's radii for Br and I and at least 2 Å for each metal. Elements past Kr have def2's scalar-relativistic core potentials, and there is no other relativity, no spin–orbit coupling and no counterpoise correction. The second continuum is C-PCM, with 1.2 times the van der Waals radii (1.32 Å for H, and at least 2.4 Å for metals) and no surface tensions. The values in a vacuum are on the same structures. There most ions with two or more negative charges don't bind their last electrons, which only the basis holds in. CCSD(T) is a composite estimate of its basis limit in a vacuum, with ωB97M-V's solvation energy added: Hartree–Fock in quadruple zeta, MP2's correlation extrapolated from triple and quadruple zeta (both by PySCF), and Psi4's DLPNO-CCSD(T) less its local MP2 in triple zeta, with its normal cut-offs, but for a tight one on pairs and looser ones on triples. The bases are jun-cc-pV(n+d)Z for H, B to F and Al to Cl, cc-pwCVnZ for the d block, and aug-cc-pwCVnZ less its highest diffuse shell for the heavier p block, with core potentials from Cu on. The d block's outer cores and the heavier p block's d shells are correlated, and other cores are frozen. On 14 small reactions of ours, the local approximation was 0.014 eV (0.6% of their mean size) from canonical CCSD(T) on average, and at most 0.04 eV (3%), and bound every complex a little too weakly.", "charges_and_bond_orders": "Charges, Wiberg's bond orders (both in intrinsic atomic orbitals) and frontier levels are ωB97M-V's in SMD. Atoms are numbered by their lines in that point's own structure, and angles are in degrees.", "free_energies": "A free energy adds to each method's energy the zero-point and thermal terms of a rigid rotor and harmonic oscillator, with Grimme's free-rotor entropy for soft modes, at 1 mol/L. Each state is the lowest arrangement that was found for it, with no symmetry number or entropy of conformers, so values are for one bond. Changes of conformer and of hydrogen bonds, the moves of protons away from an intermediate's centre or within the reactants' and products' complexes, and a metal's uptake of water are all taken to be fast.", "barriers_and_rates": "The barrier is the largest rise in free energy along the path, from the separate reactants, their complex, or any intermediate that is reached before that rise's top. B3LYP-D4, with estimated thermal terms, judges which minima off the path are so reached. But where such a minimum seemed deep enough to raise the barrier, and its way in lay within about 30 kJ/mol of that top, ωB97M-V at 25 °C settles it for all methods. Every method's barrier is along the path that is lowest by ωB97M-V, which needn't be its own lowest. Rates are Eyring's, with no tunnelling or recrossing. The continuum is that of pure water at 25 °C at every temperature, which is a rough stand-in for a hot or concentrated bath, and its own entropy is counted in the energy. Bringing molecules together costs a gas's entropy here, so a barrier from the separate reactants probably grows too fast with temperature, by roughly 15 kJ/mol in 100 K, and these rates give no reliable activation energy."}, "known_errors": "These calculations missed their check against measurements, in every method. On 31 measured rates of molecules in water, ωB97M-V's barriers are 13 kJ/mol (17%) off on average, which is over a hundredfold in rate. It orders 49 of 53 clearly different pairs of molecules' rates rightly, but its differences are about as far off as the measured ones are large. Against 19 etch rates of Si, Ge and their compounds, each taken as one site's barrier, it's 27 kJ/mol (30%) off, and orders only 16 of 21 clear pairs rightly, so it doesn't predict selectivities. Its 22 activation energies are 30 kJ/mol (51%) too low on average. No molecule tested an oxidation, fluoride's attack on Si, or any bond of Si or Ge but Si–O, and nothing tested HfO₂, ZrO₂, a low-k film or any III–V compound but AlN. In our own tests, three new searches in place of the one, with an earlier and less thorough way of following them up, moved 102 barriers by 4 kJ/mol (6%) on average, 13 of them by over 10, and by at most 26. Converging and vibrating the structures again in a triple-zeta basis on every atom moved 21 smaller cases' barriers by 1.2 kJ/mol (1.4%) on average, and by at most 4. The forces leave out the grid's response. Adding it, on a finer grid, moved 34 structures' free energies by 0.3 kJ/mol on average (0.4% of a typical barrier), and by at most 3.", "separate_reactants": {"about": "The zero of every level is the cluster alone at 1 mol/L, and the etchant together with its waters at 1 mol/L, each in the continuum. That leaves out the coming together of HF and H₃O⁺ from a dilute bath, whose free energy is +21 kJ/mol by ωB97M-V at 1 mol/L, from three waters round each.", "cluster": {"centre": "Ge6", "centre's_charge": 2.02, "centre's_neighbours": [{"atoms": "Ge6–O5", "group": "O(Si), which leaves", "length_ang": 1.718, "bond_order": 0.82, "charge": -0.96, "hydrogen_bonds_accepted": 0}, {"atoms": "Ge6–F7", "group": "F", "length_ang": 1.729, "bond_order": 0.68, "charge": -0.54, "hydrogen_bonds_accepted": 0, "angle_from_the_leaving_atom": 113}, {"atoms": "Ge6–F8", "group": "F", "length_ang": 1.729, "bond_order": 0.68, "charge": -0.54, "hydrogen_bonds_accepted": 0, "angle_from_the_leaving_atom": 113}, {"atoms": "Ge6–F9", "group": "F", "length_ang": 1.726, "bond_order": 0.69, "charge": -0.54, "hydrogen_bonds_accepted": 0, "angle_from_the_leaving_atom": 110}], "highest_filled_eV": -11.735, "lowest_empty_eV": 0.111}, "etchant_with_its_waters": {"molecules": "HF + H₃O⁺ + 3 H₂O", "highest_filled_eV": -12.274, "imaginary_modes_counted_as_real_per_cm": ["30i"]}}, "mechanism": "associative: the centre takes a new group, and the bond breaks afterwards", "lowest_path_found": [{"point": "the reactants' complex", "molecules": "GeSiH₃O₄F₃ + HF + H₃O⁺ + 3 H₂O", "free_energy_at_25_C_kJ_per_mol": {"ωB97M-V": 21.2, "PBE0-D3(BJ)": 16.3, "r²SCAN-D4": 17.6, "LC-ωPBE-D3(BJ)": 23.1, "ωB97M-V in C-PCM": 31.0}, "energy_without_thermal_terms_by_ωB97M-V_kJ_per_mol": -43.3, "centre": "Ge6", "centre's_charge": 2.02, "centre's_neighbours": [{"atoms": "Ge6–O5", "group": "O(Si), which leaves", "length_ang": 1.713, "bond_order": 0.84, "charge": -0.95, "hydrogen_bonds_accepted": 0}, {"atoms": "Ge6–F7", "group": "F", "length_ang": 1.73, "bond_order": 0.68, "charge": -0.53, "hydrogen_bonds_accepted": 0, "angle_from_the_leaving_atom": 115}, {"atoms": "Ge6–F8", "group": "F", "length_ang": 1.725, "bond_order": 0.69, "charge": -0.53, "hydrogen_bonds_accepted": 0, "angle_from_the_leaving_atom": 112}, {"atoms": "Ge6–F9", "group": "F", "length_ang": 1.734, "bond_order": 0.67, "charge": -0.53, "hydrogen_bonds_accepted": 1, "angle_from_the_leaving_atom": 111}], "imaginary_modes_counted_as_real_per_cm": ["3i"]}, {"point": "held point 1", "what": "No lower saddle was found for this part, in which Ge6–F10 forms and H25 moves from F10 to O13. In its place this is the structure relaxed with Ge6–F10 held apart, from which DFT falls to the bonded side when it's let go.", "force_left_on_that_bond_eV_per_ang": 0.04, "free_energy_at_25_C_kJ_per_mol": {"ωB97M-V": 28.7, "PBE0-D3(BJ)": 27.2, "r²SCAN-D4": 28.2, "LC-ωPBE-D3(BJ)": 32.2, "ωB97M-V in C-PCM": 30.5}, "energy_without_thermal_terms_by_ωB97M-V_kJ_per_mol": -45.6, "centre": "Ge6", "centre's_charge": 2.02, "centre's_neighbours": [{"atoms": "Ge6–O5", "group": "O(Si), which leaves", "length_ang": 1.715, "bond_order": 0.82, "charge": -0.96, "hydrogen_bonds_accepted": 0}, {"atoms": "Ge6–F7", "group": "F", "length_ang": 1.723, "bond_order": 0.69, "charge": -0.53, "hydrogen_bonds_accepted": 0, "angle_from_the_leaving_atom": 111}, {"atoms": "Ge6–F8", "group": "F", "length_ang": 1.727, "bond_order": 0.68, "charge": -0.54, "hydrogen_bonds_accepted": 0, "angle_from_the_leaving_atom": 114}, {"atoms": "Ge6–F9", "group": "F", "length_ang": 1.73, "bond_order": 0.68, "charge": -0.54, "hydrogen_bonds_accepted": 0, "angle_from_the_leaving_atom": 112}, {"atoms": "Ge6–F10", "group": "FH", "length_ang": 3.369, "bond_order": 0, "charge": -0.54, "hydrogen_bonds_accepted": 1, "angle_from_the_leaving_atom": 74}]}, {"point": "intermediate 1", "what": "an adduct", "molecules": "GeSiH₃O₄F₄⁻ + 2 H₃O⁺ + 2 H₂O", "free_energy_at_25_C_kJ_per_mol": {"ωB97M-V": -18.3, "PBE0-D3(BJ)": -15.1, "r²SCAN-D4": -24.8, "LC-ωPBE-D3(BJ)": -13.1, "ωB97M-V in C-PCM": -6.1}, "energy_without_thermal_terms_by_ωB97M-V_kJ_per_mol": -99.3, "centre": "Ge6", "centre's_charge": 1.93, "centre's_neighbours": [{"atoms": "Ge6–O5", "group": "O(Si), which leaves", "length_ang": 1.772, "bond_order": 0.7, "charge": -0.98, "hydrogen_bonds_accepted": 0}, {"atoms": "Ge6–F7", "group": "F", "length_ang": 1.762, "bond_order": 0.63, "charge": -0.57, "hydrogen_bonds_accepted": 0, "angle_from_the_leaving_atom": 121}, {"atoms": "Ge6–F8", "group": "F", "length_ang": 1.787, "bond_order": 0.58, "charge": -0.56, "hydrogen_bonds_accepted": 1, "angle_from_the_leaving_atom": 118}, {"atoms": "Ge6–F9", "group": "F", "length_ang": 1.806, "bond_order": 0.55, "charge": -0.6, "hydrogen_bonds_accepted": 0, "angle_from_the_leaving_atom": 94}, {"atoms": "Ge6–F10", "group": "F", "length_ang": 1.826, "bond_order": 0.52, "charge": -0.58, "hydrogen_bonds_accepted": 1, "angle_from_the_leaving_atom": 91}]}, {"point": "saddle 1", "what": "Between the two ends of its descents, Ge6–O12 forms.", "unstable_mode_per_cm": "60i", "that_mode_mostly_changes": ["Ge6–O12"], "free_energy_at_25_C_kJ_per_mol": {"ωB97M-V": -1.7, "PBE0-D3(BJ)": 8.4, "r²SCAN-D4": -4.8, "LC-ωPBE-D3(BJ)": 7.7, "ωB97M-V in C-PCM": 10.0}, "energy_without_thermal_terms_by_ωB97M-V_kJ_per_mol": -84.3, "centre": "Ge6", "centre's_charge": 1.92, "centre's_neighbours": [{"atoms": "Ge6–O5", "group": "O(Si), which leaves", "length_ang": 1.781, "bond_order": 0.69, "charge": -0.98, "hydrogen_bonds_accepted": 0}, {"atoms": "Ge6–F7", "group": "F", "length_ang": 1.811, "bond_order": 0.55, "charge": -0.6, "hydrogen_bonds_accepted": 0, "angle_from_the_leaving_atom": 91}, {"atoms": "Ge6–F8", "group": "F", "length_ang": 1.762, "bond_order": 0.61, "charge": -0.58, "hydrogen_bonds_accepted": 0, "angle_from_the_leaving_atom": 110}, {"atoms": "Ge6–F9", "group": "F", "length_ang": 1.845, "bond_order": 0.49, "charge": -0.57, "hydrogen_bonds_accepted": 1, "angle_from_the_leaving_atom": 88}, {"atoms": "Ge6–F10", "group": "F", "length_ang": 1.77, "bond_order": 0.62, "charge": -0.57, "hydrogen_bonds_accepted": 0, "angle_from_the_leaving_atom": 143}, {"atoms": "Ge6–O12", "group": "OH₂", "length_ang": 3.063, "bond_order": 0.05, "charge": -0.69, "hydrogen_bonds_accepted": 1, "angle_from_the_leaving_atom": 75}]}, {"point": "intermediate 2", "what": "an adduct", "molecules": "GeSiH₅O₅F₄⁻ + 2 H₃O⁺ + H₂O", "free_energy_at_25_C_kJ_per_mol": {"ωB97M-V": -27.1, "PBE0-D3(BJ)": -15.1, "r²SCAN-D4": -29.9, "LC-ωPBE-D3(BJ)": -17.5, "ωB97M-V in C-PCM": -15.6}, "energy_without_thermal_terms_by_ωB97M-V_kJ_per_mol": -116.7, "centre": "Ge6", "centre's_charge": 1.87, "centre's_neighbours": [{"atoms": "Ge6–O5", "group": "O(Si), which leaves", "length_ang": 1.806, "bond_order": 0.61, "charge": -0.99, "hydrogen_bonds_accepted": 0}, {"atoms": "Ge6–F7", "group": "F", "length_ang": 1.804, "bond_order": 0.55, "charge": -0.61, "hydrogen_bonds_accepted": 0, "angle_from_the_leaving_atom": 171}, {"atoms": "Ge6–F8", "group": "F", "length_ang": 1.804, "bond_order": 0.55, "charge": -0.62, "hydrogen_bonds_accepted": 0, "angle_from_the_leaving_atom": 92}, {"atoms": "Ge6–F9", "group": "F", "length_ang": 1.834, "bond_order": 0.5, "charge": -0.56, "hydrogen_bonds_accepted": 1, "angle_from_the_leaving_atom": 97}, {"atoms": "Ge6–F10", "group": "F", "length_ang": 1.854, "bond_order": 0.47, "charge": -0.57, "hydrogen_bonds_accepted": 1, "angle_from_the_leaving_atom": 91}, {"atoms": "Ge6–O14", "group": "OH₂", "length_ang": 2.03, "bond_order": 0.37, "charge": -0.66, "hydrogen_bonds_accepted": 0, "angle_from_the_leaving_atom": 86}]}, {"point": "saddle 2", "what": "Between the two ends of its descents, H27 moves from O14 to O5.", "unstable_mode_per_cm": "384i", "that_mode_mostly_changes": ["O14–H27", "O5–H27"], "free_energy_at_25_C_kJ_per_mol": {"ωB97M-V": -24.7, "PBE0-D3(BJ)": -11.7, "r²SCAN-D4": -33.3, "LC-ωPBE-D3(BJ)": -15.3, "ωB97M-V in C-PCM": -13.5}, "energy_without_thermal_terms_by_ωB97M-V_kJ_per_mol": -97.1, "centre": "Ge6", "centre's_charge": 1.87, "centre's_neighbours": [{"atoms": "Ge6–O5", "group": "OH(Si), which leaves", "length_ang": 1.948, "bond_order": 0.45, "charge": -0.88, "hydrogen_bonds_accepted": 0}, {"atoms": "Ge6–F7", "group": "F", "length_ang": 1.793, "bond_order": 0.57, "charge": -0.61, "hydrogen_bonds_accepted": 0, "angle_from_the_leaving_atom": 179}, {"atoms": "Ge6–F8", "group": "F", "length_ang": 1.805, "bond_order": 0.53, "charge": -0.6, "hydrogen_bonds_accepted": 0, "angle_from_the_leaving_atom": 86}, {"atoms": "Ge6–F9", "group": "F", "length_ang": 1.803, "bond_order": 0.54, "charge": -0.6, "hydrogen_bonds_accepted": 0, "angle_from_the_leaving_atom": 88}, {"atoms": "Ge6–F10", "group": "F", "length_ang": 1.843, "bond_order": 0.49, "charge": -0.56, "hydrogen_bonds_accepted": 1, "angle_from_the_leaving_atom": 91}, {"atoms": "Ge6–O13", "group": "OH₂", "length_ang": 1.958, "bond_order": 0.45, "charge": -0.68, "hydrogen_bonds_accepted": 0, "angle_from_the_leaving_atom": 91}], "other_changing_bonds": [{"atoms": "O5–H27", "length_ang": 1.183, "bond_order": 0.43}, {"atoms": "O14–H27", "length_ang": 1.235, "bond_order": 0.39}], "other_imaginary_modes_counted_as_real_per_cm": ["15i"]}, {"point": "intermediate 3", "what": "an adduct", "molecules": "GeSiH₆O₅F₄ + H₃O⁺ + 2 H₂O", "free_energy_at_25_C_kJ_per_mol": {"ωB97M-V": -31.6, "PBE0-D3(BJ)": -16.7, "r²SCAN-D4": -34.6, "LC-ωPBE-D3(BJ)": -20.3, "ωB97M-V in C-PCM": -21.4}, "energy_without_thermal_terms_by_ωB97M-V_kJ_per_mol": -118.7, "centre": "Ge6", "centre's_charge": 1.89, "centre's_neighbours": [{"atoms": "Ge6–O5", "group": "OH(Si), which leaves", "length_ang": 2.003, "bond_order": 0.39, "charge": -0.83, "hydrogen_bonds_accepted": 0}, {"atoms": "Ge6–F7", "group": "F", "length_ang": 1.781, "bond_order": 0.58, "charge": -0.6, "hydrogen_bonds_accepted": 0, "angle_from_the_leaving_atom": 176}, {"atoms": "Ge6–F8", "group": "F", "length_ang": 1.786, "bond_order": 0.57, "charge": -0.6, "hydrogen_bonds_accepted": 0, "angle_from_the_leaving_atom": 87}, {"atoms": "Ge6–F9", "group": "F", "length_ang": 1.798, "bond_order": 0.54, "charge": -0.59, "hydrogen_bonds_accepted": 0, "angle_from_the_leaving_atom": 85}, {"atoms": "Ge6–F10", "group": "F", "length_ang": 1.815, "bond_order": 0.53, "charge": -0.56, "hydrogen_bonds_accepted": 1, "angle_from_the_leaving_atom": 90}, {"atoms": "Ge6–O12", "group": "OH₂", "length_ang": 1.996, "bond_order": 0.41, "charge": -0.66, "hydrogen_bonds_accepted": 0, "angle_from_the_leaving_atom": 87}]}, {"point": "saddle 3", "what": "Between the two ends of its descents, H23 moves from O12 to O13.", "unstable_mode_per_cm": "348i", "that_mode_mostly_changes": ["O13–H23", "O12–H23"], "free_energy_at_25_C_kJ_per_mol": {"ωB97M-V": -20.2, "PBE0-D3(BJ)": -7.6, "r²SCAN-D4": -28.6, "LC-ωPBE-D3(BJ)": -11.4, "ωB97M-V in C-PCM": -0.8}, "energy_without_thermal_terms_by_ωB97M-V_kJ_per_mol": -97.3, "note": "By ωB97M-V, with the thermal terms, it lies under a neighbouring minimum, and so is no barrier from that side.", "centre": "Ge6", "centre's_charge": 1.87, "centre's_neighbours": [{"atoms": "Ge6–O5", "group": "OH(Si), which leaves", "length_ang": 2.014, "bond_order": 0.38, "charge": -0.82, "hydrogen_bonds_accepted": 0}, {"atoms": "Ge6–F7", "group": "F", "length_ang": 1.794, "bond_order": 0.57, "charge": -0.6, "hydrogen_bonds_accepted": 0, "angle_from_the_leaving_atom": 175}, {"atoms": "Ge6–F8", "group": "F", "length_ang": 1.811, "bond_order": 0.53, "charge": -0.6, "hydrogen_bonds_accepted": 0, "angle_from_the_leaving_atom": 84}, {"atoms": "Ge6–F9", "group": "F", "length_ang": 1.796, "bond_order": 0.56, "charge": -0.61, "hydrogen_bonds_accepted": 0, "angle_from_the_leaving_atom": 87}, {"atoms": "Ge6–F10", "group": "F", "length_ang": 1.794, "bond_order": 0.57, "charge": -0.6, "hydrogen_bonds_accepted": 0, "angle_from_the_leaving_atom": 90}, {"atoms": "Ge6–O12", "group": "OH₂", "length_ang": 1.97, "bond_order": 0.44, "charge": -0.69, "hydrogen_bonds_accepted": 1, "angle_from_the_leaving_atom": 85}], "other_changing_bonds": [{"atoms": "O12–H23", "length_ang": 1.163, "bond_order": 0.46}, {"atoms": "O13–H23", "length_ang": 1.26, "bond_order": 0.37}]}, {"point": "intermediate 4", "what": "an adduct", "molecules": "GeSiH₅O₅F₄⁻ + 2 H₃O⁺ + H₂O", "free_energy_at_25_C_kJ_per_mol": {"ωB97M-V": -13.9, "PBE0-D3(BJ)": -1.1, "r²SCAN-D4": -21.5, "LC-ωPBE-D3(BJ)": -4.8, "ωB97M-V in C-PCM": 7.9}, "energy_without_thermal_terms_by_ωB97M-V_kJ_per_mol": -99.9, "centre": "Ge6", "centre's_charge": 1.86, "centre's_neighbours": [{"atoms": "Ge6–O5", "group": "OH(Si), which leaves", "length_ang": 2.038, "bond_order": 0.36, "charge": -0.83, "hydrogen_bonds_accepted": 0}, {"atoms": "Ge6–F7", "group": "F", "length_ang": 1.799, "bond_order": 0.56, "charge": -0.61, "hydrogen_bonds_accepted": 0, "angle_from_the_leaving_atom": 177}, {"atoms": "Ge6–F8", "group": "F", "length_ang": 1.822, "bond_order": 0.51, "charge": -0.6, "hydrogen_bonds_accepted": 0, "angle_from_the_leaving_atom": 84}, {"atoms": "Ge6–F9", "group": "F", "length_ang": 1.802, "bond_order": 0.56, "charge": -0.61, "hydrogen_bonds_accepted": 0, "angle_from_the_leaving_atom": 89}, {"atoms": "Ge6–F10", "group": "F", "length_ang": 1.803, "bond_order": 0.55, "charge": -0.61, "hydrogen_bonds_accepted": 0, "angle_from_the_leaving_atom": 87}, {"atoms": "Ge6–O12", "group": "OH", "length_ang": 1.915, "bond_order": 0.51, "charge": -0.74, "hydrogen_bonds_accepted": 2, "angle_from_the_leaving_atom": 86}]}, {"point": "saddle 4", "what": "Between the two ends of its descents, Ge6–O5 breaks.", "unstable_mode_per_cm": "58i", "that_mode_mostly_changes": ["O5–Ge6"], "free_energy_at_25_C_kJ_per_mol": {"ωB97M-V": 6.5, "PBE0-D3(BJ)": 17.0, "r²SCAN-D4": 3.6, "LC-ωPBE-D3(BJ)": 16.6, "ωB97M-V in C-PCM": 21.4}, "energy_without_thermal_terms_by_ωB97M-V_kJ_per_mol": -76.7, "centre": "Ge6", "centre's_charge": 1.91, "centre's_neighbours": [{"atoms": "Ge6–O5", "group": "OH(Si), which leaves", "length_ang": 2.939, "bond_order": 0.06, "charge": -0.89, "hydrogen_bonds_accepted": 0}, {"atoms": "Ge6–F7", "group": "F", "length_ang": 1.8, "bond_order": 0.57, "charge": -0.6, "hydrogen_bonds_accepted": 0, "angle_from_the_leaving_atom": 92}, {"atoms": "Ge6–F8", "group": "F", "length_ang": 1.77, "bond_order": 0.61, "charge": -0.57, "hydrogen_bonds_accepted": 0, "angle_from_the_leaving_atom": 70}, {"atoms": "Ge6–F9", "group": "F", "length_ang": 1.761, "bond_order": 0.61, "charge": -0.58, "hydrogen_bonds_accepted": 0, "angle_from_the_leaving_atom": 169}, {"atoms": "Ge6–F10", "group": "F", "length_ang": 1.861, "bond_order": 0.46, "charge": -0.55, "hydrogen_bonds_accepted": 2, "angle_from_the_leaving_atom": 78}, {"atoms": "Ge6–O12", "group": "OH", "length_ang": 1.801, "bond_order": 0.7, "charge": -0.8, "hydrogen_bonds_accepted": 1, "angle_from_the_leaving_atom": 77}], "other_imaginary_modes_counted_as_real_per_cm": ["20i"]}, {"point": "the products' complex", "molecules": "GeHOF₄⁻ + SiH₄O₄ + 2 H₃O⁺ + H₂O", "free_energy_at_25_C_kJ_per_mol": {"ωB97M-V": -6.6, "PBE0-D3(BJ)": -2.8, "r²SCAN-D4": -11.1, "LC-ωPBE-D3(BJ)": 0.1, "ωB97M-V in C-PCM": 8.2}, "energy_without_thermal_terms_by_ωB97M-V_kJ_per_mol": -89.5, "centre": "Ge6", "centre's_charge": 1.93, "centre's_neighbours": [{"atoms": "Ge6–O5", "group": "OH(Si), which leaves", "length_ang": 3.858, "bond_order": 0, "charge": -0.86, "hydrogen_bonds_accepted": 1}, {"atoms": "Ge6–F7", "group": "F", "length_ang": 1.804, "bond_order": 0.56, "charge": -0.61, "hydrogen_bonds_accepted": 0}, {"atoms": "Ge6–F8", "group": "F", "length_ang": 1.789, "bond_order": 0.57, "charge": -0.55, "hydrogen_bonds_accepted": 1}, {"atoms": "Ge6–F9", "group": "F", "length_ang": 1.763, "bond_order": 0.63, "charge": -0.57, "hydrogen_bonds_accepted": 0}, {"atoms": "Ge6–F10", "group": "F", "length_ang": 1.824, "bond_order": 0.52, "charge": -0.59, "hydrogen_bonds_accepted": 1}, {"atoms": "Ge6–O12", "group": "OH", "length_ang": 1.792, "bond_order": 0.71, "charge": -0.81, "hydrogen_bonds_accepted": 1}]}], "barrier": {"at_25_C_kJ_per_mol": {"ωB97M-V": 38.1, "PBE0-D3(BJ)": 33.7, "r²SCAN-D4": 38.2, "LC-ωPBE-D3(BJ)": 36.9, "ωB97M-V in C-PCM": 42.8}, "range_over_the_methods_kJ_per_mol": 9.1, "that_range_as_percent_of_ωB97M-V's_barrier": 24, "by_ωB97M-V_it_runs": "from intermediate 3 to saddle 4", "its_parts_by_ωB97M-V_kJ_per_mol": {"energy_in_a_vacuum": 121.9, "the_continuum": -79.9, "zero_point_energy": -2.3, "thermal_enthalpy": -0.7, "minus_T_times_entropy": -0.9}, "the_same_rise_by_the_structures'_B3LYP-D4_kJ_per_mol": 34.6}, "rates": [{"celsius": 25, "barrier_by_ωB97M-V_kJ_per_mol": 38.1, "log10_of_the_rate_per_second_with_1_mol_per_L_of_etchant_with_its_parts_together": {"ωB97M-V": 6.1, "PBE0-D3(BJ)": 6.9, "r²SCAN-D4": 6.1, "LC-ωPBE-D3(BJ)": 6.3, "ωB97M-V in C-PCM": 5.3}}, {"celsius": 80, "barrier_by_ωB97M-V_kJ_per_mol": 40.1, "log10_of_the_rate_per_second_with_1_mol_per_L_of_etchant_with_its_parts_together": {"ωB97M-V": 6.9, "PBE0-D3(BJ)": 7.1, "r²SCAN-D4": 7.0, "LC-ωPBE-D3(BJ)": 6.4, "ωB97M-V in C-PCM": 6.5}}], "another_path": {"mechanism": "associative: the centre takes a new group, and the bond breaks afterwards", "points": ["the reactants' complex", "held point 1", "intermediate 1", "saddle 1", "intermediate 2", "saddle 2", "intermediate 3", {"point": "saddle 5", "what": "Between the two ends of its descents, Ge6–O5 breaks and H23 moves from O12 to O13.", "unstable_mode_per_cm": "33i", "that_mode_mostly_changes": ["O5–Ge6"], "free_energy_at_25_C_kJ_per_mol": {"ωB97M-V": 8.5, "PBE0-D3(BJ)": 16.2, "r²SCAN-D4": 3.2, "LC-ωPBE-D3(BJ)": 17.4, "ωB97M-V in C-PCM": 17.4}, "energy_without_thermal_terms_by_ωB97M-V_kJ_per_mol": -73.2, "centre": "Ge6", "centre's_charge": 1.91, "centre's_neighbours": [{"atoms": "Ge6–O5", "group": "OH(Si), which leaves", "length_ang": 2.857, "bond_order": 0.06, "charge": -0.88, "hydrogen_bonds_accepted": 0}, {"atoms": "Ge6–F7", "group": "F", "length_ang": 1.763, "bond_order": 0.61, "charge": -0.58, "hydrogen_bonds_accepted": 0, "angle_from_the_leaving_atom": 171}, {"atoms": "Ge6–F8", "group": "F", "length_ang": 1.844, "bond_order": 0.49, "charge": -0.57, "hydrogen_bonds_accepted": 1, "angle_from_the_leaving_atom": 88}, {"atoms": "Ge6–F9", "group": "F", "length_ang": 1.795, "bond_order": 0.56, "charge": -0.61, "hydrogen_bonds_accepted": 0, "angle_from_the_leaving_atom": 83}, {"atoms": "Ge6–F10", "group": "F", "length_ang": 1.782, "bond_order": 0.59, "charge": -0.58, "hydrogen_bonds_accepted": 0, "angle_from_the_leaving_atom": 66}, {"atoms": "Ge6–O12", "group": "OH", "length_ang": 1.804, "bond_order": 0.69, "charge": -0.78, "hydrogen_bonds_accepted": 1, "angle_from_the_leaving_atom": 80}], "other_changing_bonds": [{"atoms": "O12–H23", "length_ang": 1.393, "bond_order": 0.26}, {"atoms": "O13–H23", "length_ang": 1.074, "bond_order": 0.57}]}, "the products' complex"], "barrier_at_25_C_kJ_per_mol": {"ωB97M-V": 40.1, "PBE0-D3(BJ)": 32.9, "r²SCAN-D4": 37.8, "LC-ωPBE-D3(BJ)": 37.7, "ωB97M-V in C-PCM": 38.8}}, "a_third_path": {"mechanism": "associative: the centre takes a new group, and the bond breaks afterwards", "points": ["the reactants' complex", {"point": "held point 2", "what": "No lower saddle was found for this part, in which Ge6–O14 forms and H25 moves from F10 to O13. In its place this is the structure relaxed with Ge6–O14 held apart, from which DFT falls to the bonded side when it's let go.", "force_left_on_that_bond_eV_per_ang": 0.07, "free_energy_at_25_C_kJ_per_mol": {"ωB97M-V": 28.9, "PBE0-D3(BJ)": 26.8, "r²SCAN-D4": 26.4, "LC-ωPBE-D3(BJ)": 30.9, "ωB97M-V in C-PCM": 27.3}, "energy_without_thermal_terms_by_ωB97M-V_kJ_per_mol": -34.7, "centre": "Ge6", "centre's_charge": 2.02, "centre's_neighbours": [{"atoms": "Ge6–O5", "group": "O(Si), which leaves", "length_ang": 1.717, "bond_order": 0.81, "charge": -0.96, "hydrogen_bonds_accepted": 0}, {"atoms": "Ge6–F7", "group": "F", "length_ang": 1.723, "bond_order": 0.69, "charge": -0.53, "hydrogen_bonds_accepted": 0, "angle_from_the_leaving_atom": 110}, {"atoms": "Ge6–F8", "group": "F", "length_ang": 1.728, "bond_order": 0.68, "charge": -0.54, "hydrogen_bonds_accepted": 0, "angle_from_the_leaving_atom": 112}, {"atoms": "Ge6–F9", "group": "F", "length_ang": 1.726, "bond_order": 0.68, "charge": -0.53, "hydrogen_bonds_accepted": 0, "angle_from_the_leaving_atom": 114}, {"atoms": "Ge6–O14", "group": "OH₂", "length_ang": 3.458, "bond_order": 0, "charge": -0.72, "hydrogen_bonds_accepted": 1, "angle_from_the_leaving_atom": 77}], "other_imaginary_modes_counted_as_real_per_cm": ["11i"]}, {"point": "intermediate 5", "what": "an adduct", "molecules": "GeSiH₅O₅F₃ + F⁻ + 2 H₃O⁺ + H₂O", "free_energy_at_25_C_kJ_per_mol": {"ωB97M-V": 0.8, "PBE0-D3(BJ)": 1.1, "r²SCAN-D4": -8.5, "LC-ωPBE-D3(BJ)": 3.1, "ωB97M-V in C-PCM": 12.2}, "energy_without_thermal_terms_by_ωB97M-V_kJ_per_mol": -76.4, "centre": "Ge6", "centre's_charge": 1.92, "centre's_neighbours": [{"atoms": "Ge6–O5", "group": "O(Si), which leaves", "length_ang": 1.762, "bond_order": 0.71, "charge": -0.97, "hydrogen_bonds_accepted": 0}, {"atoms": "Ge6–F7", "group": "F", "length_ang": 1.755, "bond_order": 0.64, "charge": -0.56, "hydrogen_bonds_accepted": 0, "angle_from_the_leaving_atom": 123}, {"atoms": "Ge6–F8", "group": "F", "length_ang": 1.777, "bond_order": 0.59, "charge": -0.55, "hydrogen_bonds_accepted": 1, "angle_from_the_leaving_atom": 120}, {"atoms": "Ge6–F9", "group": "F", "length_ang": 1.795, "bond_order": 0.57, "charge": -0.59, "hydrogen_bonds_accepted": 0, "angle_from_the_leaving_atom": 95}, {"atoms": "Ge6–O13", "group": "OH₂", "length_ang": 1.948, "bond_order": 0.46, "charge": -0.68, "hydrogen_bonds_accepted": 0, "angle_from_the_leaving_atom": 87}]}, {"point": "saddle 6", "what": "Between the two ends of its descents, Ge6–F10 forms, H17 moves from O4 to O11 and H18 moves from F10 to O4.", "unstable_mode_per_cm": "105i", "that_mode_mostly_changes": ["O4–H18", "F10–H18", "Ge6–F10"], "free_energy_at_25_C_kJ_per_mol": {"ωB97M-V": 14.3, "PBE0-D3(BJ)": 22.5, "r²SCAN-D4": 8.7, "LC-ωPBE-D3(BJ)": 20.5, "ωB97M-V in C-PCM": 22.0}, "energy_without_thermal_terms_by_ωB97M-V_kJ_per_mol": -49.7, "centre": "Ge6", "centre's_charge": 1.9, "centre's_neighbours": [{"atoms": "Ge6–O5", "group": "O(Si), which leaves", "length_ang": 1.784, "bond_order": 0.69, "charge": -0.98, "hydrogen_bonds_accepted": 0}, {"atoms": "Ge6–F7", "group": "F", "length_ang": 1.795, "bond_order": 0.57, "charge": -0.59, "hydrogen_bonds_accepted": 0, "angle_from_the_leaving_atom": 93}, {"atoms": "Ge6–F8", "group": "F", "length_ang": 1.754, "bond_order": 0.62, "charge": -0.57, "hydrogen_bonds_accepted": 0, "angle_from_the_leaving_atom": 107}, {"atoms": "Ge6–F9", "group": "F", "length_ang": 1.767, "bond_order": 0.61, "charge": -0.57, "hydrogen_bonds_accepted": 0, "angle_from_the_leaving_atom": 148}, {"atoms": "Ge6–F10", "group": "FH", "length_ang": 2.819, "bond_order": 0.06, "charge": -0.54, "hydrogen_bonds_accepted": 1, "angle_from_the_leaving_atom": 77}, {"atoms": "Ge6–O12", "group": "OH₂", "length_ang": 1.961, "bond_order": 0.45, "charge": -0.66, "hydrogen_bonds_accepted": 0, "angle_from_the_leaving_atom": 86}], "other_changing_bonds": [{"atoms": "O4–H17", "length_ang": 1.028, "bond_order": 0.64}, {"atoms": "O4–H18", "length_ang": 1.219, "bond_order": 0.39}, {"atoms": "F10–H18", "length_ang": 1.124, "bond_order": 0.42}, {"atoms": "O11–H17", "length_ang": 1.521, "bond_order": 0.19}], "other_imaginary_modes_counted_as_real_per_cm": ["33i"]}, "intermediate 2", "saddle 2", "intermediate 3", "saddle 5", "the products' complex"], "barrier_at_25_C_kJ_per_mol": {"ωB97M-V": 40.1, "PBE0-D3(BJ)": 32.9, "r²SCAN-D4": 37.8, "LC-ωPBE-D3(BJ)": 37.7, "ωB97M-V in C-PCM": 38.8}}, "other_minima": [{"point": "intermediate 6", "what": "an adduct", "molecules": "GeSiH₇O₆F₃ + HF + H₃O⁺ + H₂O", "free_energy_at_25_C_kJ_per_mol": {"ωB97M-V": -13.8, "PBE0-D3(BJ)": 0.4, "r²SCAN-D4": -15.0, "LC-ωPBE-D3(BJ)": -3.4, "ωB97M-V in C-PCM": -5.0}, "energy_without_thermal_terms_by_ωB97M-V_kJ_per_mol": -100.1, "centre": "Ge6", "centre's_charge": 1.85, "centre's_neighbours": [{"atoms": "Ge6–O5", "group": "O(Si), which leaves", "length_ang": 1.798, "bond_order": 0.63, "charge": -1.0, "hydrogen_bonds_accepted": 0}, {"atoms": "Ge6–F7", "group": "F", "length_ang": 1.791, "bond_order": 0.57, "charge": -0.6, "hydrogen_bonds_accepted": 0, "angle_from_the_leaving_atom": 96}, {"atoms": "Ge6–F8", "group": "F", "length_ang": 1.798, "bond_order": 0.56, "charge": -0.6, "hydrogen_bonds_accepted": 0, "angle_from_the_leaving_atom": 170}, {"atoms": "Ge6–F9", "group": "F", "length_ang": 1.843, "bond_order": 0.49, "charge": -0.56, "hydrogen_bonds_accepted": 1, "angle_from_the_leaving_atom": 94}, {"atoms": "Ge6–O11", "group": "OH₂", "length_ang": 1.998, "bond_order": 0.41, "charge": -0.67, "hydrogen_bonds_accepted": 0, "angle_from_the_leaving_atom": 86}, {"atoms": "Ge6–O13", "group": "OH₂", "length_ang": 1.992, "bond_order": 0.41, "charge": -0.66, "hydrogen_bonds_accepted": 0, "angle_from_the_leaving_atom": 88}]}], "net_reaction": {"about": "That bond's reaction with the neutral reagent, between separate molecules in the continuum with no explicit water, each at 1 mol/L but for water, which is pure. Against eight measured equilibria, ωB97M-V's net reactions are 28 kJ/mol (109%) too favourable for the four in which HF replaces a borate's OH, and 6 (47%) off on average for the rest. Against the NBS tables (Wagman et al., J. Phys. Chem. Ref. Data 11, Suppl. 2, 1982), ωB97M-V in SMD hydrates a lone HF 14 kJ/mol (43%) too weakly, and a water 4 kJ/mol (16%) too strongly, which by itself makes the side with HF too high.", "smiles": "F + O[Si](O)(O)[O][Ge]([F])([F])[F] >> O[Si](O)(O)O + [F][Ge]([F])([F])[F]", "free_energy_at_25_C_kJ_per_mol": {"ωB97M-V": -5.7, "PBE0-D3(BJ)": -4.8, "r²SCAN-D4": -9.0, "LC-ωPBE-D3(BJ)": -3.4, "CCSD(T)": -2.5, "ωB97M-V in C-PCM": 2.8}, "energy_without_thermal_terms_by_ωB97M-V_kJ_per_mol": 3.2}, "other_saddles_or_held_points": {"about": "These are the structures' own B3LYP-D4 energies, with no thermal terms, above the reactants' complex. None is on the paths above.", "list": [{"between": ["intermediate 6", "intermediate 5"], "is_a_saddle": true, "energy_kJ_per_mol": -10.9, "changing_bonds_ang": ["Ge–O 3.13"]}, {"between": ["intermediate 2", "an adduct"], "is_a_saddle": true, "energy_kJ_per_mol": 6.1, "changing_bonds_ang": ["O–H 1.51", "Ge–F 2.77", "F–H 0.98", "O–H 1.42", "O–H 1.36", "O–H 1.06", "O–H 1.10"]}]}, "starts_in_the_search": 8914, "series": ["MF₃–OSi(OH)₃, in which what changes is the element M", "GeF₃–OSi(OH)₃ with each etchant"], "structures_ang": {"the separate cluster": ["O -0.431 0.231 -1.640", "Si -0.932 0.560 -0.124", "O -2.371 -0.083 0.269", "O -1.135 2.136 0.207", "O 0.266 -0.069 0.822", "Ge 1.712 -0.985 0.685", "F 2.953 -0.177 -0.208", "F 1.483 -2.523 -0.072", "F 2.355 -1.295 2.256", "H -0.976 0.481 -2.401", "H -2.523 -1.032 0.142", "H -0.402 2.755 0.065"], "the reactants' complex": ["O -2.710 0.689 -0.463", "Si -1.854 -0.682 -0.522", "O -2.807 -1.965 -0.788", "O -1.069 -0.886 0.896", "O -0.736 -0.624 -1.746", "Ge 0.503 0.354 -2.409", "F 0.760 1.854 -1.585", "F 0.202 0.731 -4.065", "F 2.029 -0.468 -2.384", "F 2.378 1.062 1.521", "O -1.255 2.883 0.366", "O 0.874 -2.701 1.030", "O -0.074 1.265 2.018", "O 2.824 -0.955 0.393", "H -2.268 1.534 -0.208", "H -3.273 -2.070 -1.632", "H -0.382 -1.608 0.973", "H -0.477 1.998 1.441", "H -0.662 3.180 -0.345", "H -0.471 0.402 1.667", "H -1.697 3.682 0.699", "H 0.774 -3.428 0.392", "H 0.987 -3.130 1.895", "H 2.767 -0.824 -0.571", "H 2.583 0.114 0.977", "H 2.126 -1.629 0.622", "H 0.927 1.221 1.826"], "held point 1": ["O 1.517 1.227 1.310", "Si 0.880 1.963 -0.013", "O 1.294 3.530 0.048", "O 1.341 1.332 -1.428", "O -0.730 1.718 0.230", "Ge -2.286 2.152 -0.344", "F -3.514 1.284 0.497", "F -2.518 1.867 -2.032", "F -2.622 3.830 -0.092", "F -1.934 -1.117 -1.077", "O 0.757 -1.223 1.963", "O -1.738 -1.290 1.643", "O 0.386 -1.181 -1.840", "O 1.771 -2.622 -0.008", "H 2.459 1.344 1.510", "H 1.264 4.079 -0.751", "H 1.033 0.419 -1.658", "H 0.476 -1.541 -2.737", "H 1.169 -1.799 1.241", "H 0.915 -1.772 -1.241", "H -0.284 -1.265 1.845", "H 1.048 -0.281 1.775", "H -2.127 -2.126 1.947", "H 2.737 -2.542 -0.082", "H -0.985 -1.153 -1.410", "H -1.901 -1.257 0.675", "H 1.592 -3.577 0.029"], "intermediate 1": ["O 0.958 2.665 -2.036", "Si 0.233 1.411 -1.304", "O -1.233 1.954 -0.793", "O 0.106 0.115 -2.312", "O 0.908 0.864 0.057", "Ge 2.377 -0.016 0.517", "F 3.678 0.801 1.379", "F 2.444 -1.764 0.156", "F 3.206 0.310 -1.054", "F 1.644 -0.448 2.132", "O -2.093 1.506 1.607", "O -1.608 -2.458 0.256", "O 0.248 -2.332 -1.379", "O -1.021 -0.665 2.255", "H 1.789 2.533 -2.518", "H -1.823 2.452 -1.380", "H -0.126 0.227 -3.248", "H -1.777 1.721 0.664", "H -1.791 2.224 2.193", "H -0.036 -0.589 2.268", "H 1.087 -2.336 -0.863", "H -2.442 -2.180 -0.156", "H -0.562 -2.390 -0.672", "H 0.192 -1.422 -1.808", "H -1.438 -1.813 0.987", "H -1.634 0.607 1.915", "H -1.285 -0.977 3.136"], "saddle 1": ["O -2.229 -0.585 -0.662", "Si -0.973 -0.308 -1.696", "O -1.437 0.286 -3.135", "O -0.289 -1.779 -1.949", "O 0.079 0.606 -0.876", "Ge 0.358 2.336 -0.559", "F -1.307 2.755 -1.132", "F 1.184 3.084 -1.924", "F 1.945 1.855 0.250", "F 0.207 3.588 0.684", "O 0.799 -2.317 0.594", "O -0.397 1.138 2.157", "O -1.315 -1.170 1.746", "O 2.512 -0.504 1.056", "H -3.005 -1.077 -0.977", "H -1.734 1.209 -3.190", "H 0.354 -1.891 -2.667", "H 0.516 -2.341 -0.351", "H 1.118 -3.208 0.817", "H 3.363 -0.748 0.649", "H -0.525 -1.726 1.472", "H 0.458 1.156 2.617", "H -0.934 -0.232 2.001", "H -1.819 -1.008 0.889", "H -0.976 1.727 2.667", "H 2.236 0.397 0.691", "H 1.811 -1.241 0.828"], "intermediate 2": ["O -0.985 -1.190 -1.770", "Si -1.679 -0.759 -0.326", "O -3.295 -0.938 -0.392", "O -1.161 -1.761 0.883", "O -1.141 0.683 0.031", "Ge -0.218 2.224 0.226", "F 0.572 3.787 0.659", "F -1.300 3.094 -0.925", "F 1.027 1.886 -1.078", "F 0.886 1.427 1.485", "O 2.796 -1.760 -0.194", "O 1.486 -0.447 -2.038", "O 1.192 -1.086 1.758", "O -1.479 2.637 1.761", "H -1.273 -1.997 -2.227", "H -3.801 -0.521 -1.106", "H -1.427 -2.694 0.908", "H 2.838 -2.719 -0.351", "H 2.032 -0.970 -1.361", "H 3.718 -1.472 -0.078", "H 0.284 -1.447 1.484", "H 0.539 -0.819 -2.017", "H 1.401 0.493 -1.691", "H 1.117 -0.082 1.697", "H 1.853 -1.377 1.045", "H -1.624 3.584 1.941", "H -2.358 2.224 1.678"], "saddle 2": ["O 0.858 -2.217 -0.955", "Si 1.256 -0.933 -0.002", "O 2.085 -1.370 1.318", "O 2.243 0.124 -0.749", "O -0.178 -0.241 0.448", "Ge -1.422 0.883 -0.542", "F -2.533 1.943 -1.468", "F -0.308 0.665 -1.945", "F -2.391 1.039 0.971", "F -2.413 -0.596 -1.020", "O 1.956 2.417 0.864", "O -1.431 -2.695 -1.993", "O -0.428 2.493 -0.039", "O -0.854 -0.410 2.763", "H 1.565 -2.792 -1.295", "H 1.786 -2.099 1.881", "H 1.913 0.516 -1.576", "H -0.195 -0.011 3.359", "H 2.430 3.249 0.701", "H 2.392 1.747 0.299", "H -0.478 -2.579 -1.633", "H -1.396 -2.668 -2.969", "H -0.942 3.110 0.510", "H 0.532 2.461 0.346", "H -1.922 -1.867 -1.671", "H -1.644 0.161 2.806", "H -0.478 -0.331 1.589"], "intermediate 3": ["O 0.344 -2.118 -1.551", "Si -0.558 -0.797 -1.341", "O -1.865 -1.342 -0.543", "O -0.886 0.080 -2.676", "O 0.309 0.322 -0.445", "Ge -0.266 2.172 0.065", "F -0.802 3.834 0.412", "F 1.471 2.588 0.090", "F -1.932 1.547 -0.191", "F -0.271 1.679 1.812", "O 0.518 -0.671 2.669", "O -0.296 2.575 -1.889", "O -1.210 -2.360 2.006", "O 2.384 -0.573 0.775", "H 1.158 -2.095 -2.077", "H -2.553 -0.692 -0.319", "H -1.532 -0.204 -3.343", "H 0.142 0.220 2.428", "H 1.314 -0.770 2.071", "H 1.183 0.007 -0.011", "H -0.851 -3.260 1.944", "H -0.194 -1.402 2.390", "H 0.539 2.938 -2.239", "H -1.516 -2.132 1.100", "H -0.524 1.774 -2.434", "H 3.116 0.052 0.911", "H 2.777 -1.373 0.386"], "saddle 3": ["O -2.371 -0.010 -2.337", "Si -1.187 -0.828 -1.602", "O -0.460 -1.674 -2.775", "O -1.675 -1.756 -0.344", "O -0.077 0.223 -0.911", "Ge -0.397 1.994 -0.008", "F -0.700 3.485 0.942", "F -2.103 1.405 0.132", "F 1.363 2.296 -0.197", "F -0.754 2.751 -1.595", "O 2.386 -0.067 1.590", "O 0.028 1.042 1.664", "O -1.331 -0.896 2.181", "O 2.435 -0.501 -0.940", "H -2.844 0.654 -1.808", "H 0.112 -2.427 -2.563", "H -2.362 -2.429 -0.475", "H 2.372 -0.896 2.105", "H 2.502 -0.302 0.598", "H 0.903 -0.027 -0.984", "H -1.503 -1.316 1.297", "H 1.472 0.379 1.674", "H -0.634 0.125 1.935", "H -0.807 -1.536 2.693", "H -0.008 1.662 2.415", "H 3.047 0.063 -1.444", "H 2.593 -1.412 -1.241"], "intermediate 4": ["O -2.369 -0.019 -2.219", "Si -1.139 -0.865 -1.598", "O -0.437 -1.764 -2.744", "O -1.556 -1.874 -0.371", "O -0.022 0.161 -0.898", "Ge -0.330 1.912 0.098", "F -0.635 3.407 1.052", "F -2.056 1.338 0.201", "F -0.705 2.697 -1.480", "F 1.427 2.234 -0.146", "O 2.330 -0.209 1.709", "O 0.081 0.929 1.689", "O -1.239 -1.159 2.105", "O 2.458 -0.661 -0.836", "H -2.761 0.658 -1.639", "H -0.245 -1.396 -3.621", "H -2.159 -2.620 -0.527", "H 2.506 -0.419 0.729", "H 3.032 0.393 2.018", "H 0.947 -0.135 -0.918", "H -2.099 -0.967 2.522", "H 1.415 0.304 1.735", "H -0.716 -0.249 1.979", "H -1.420 -1.505 1.169", "H 0.018 1.521 2.459", "H 3.087 -0.128 -1.352", "H 2.590 -1.583 -1.118"], "saddle 4": ["O 2.686 -0.314 -0.714", "Si 1.838 0.753 -1.604", "O 2.902 1.233 -2.735", "O 0.475 0.076 -2.250", "O 1.183 1.974 -0.732", "Ge 0.441 1.342 2.041", "F 0.283 3.085 2.463", "F 2.193 1.547 1.905", "F 0.197 0.706 3.664", "F 0.704 -0.348 1.308", "O -0.858 -2.338 1.642", "O -1.143 1.360 1.184", "O -1.794 0.195 -0.981", "O -2.451 -2.295 -0.343", "H 2.258 -0.594 0.114", "H 2.617 1.840 -3.435", "H 0.554 -0.744 -2.763", "H -2.252 -2.944 -1.041", "H -0.332 -3.160 1.668", "H -1.508 -2.381 0.837", "H -0.941 0.135 -1.523", "H -3.384 -2.436 -0.103", "H -1.541 0.653 -0.094", "H -2.086 -0.743 -0.775", "H -1.563 2.235 1.249", "H 1.750 2.724 -0.494", "H -0.229 -1.562 1.512"], "the products' complex": ["O 2.553 -1.830 0.344", "Si 1.763 -1.208 -0.929", "O 2.597 -1.465 -2.294", "O 0.268 -1.860 -1.158", "O 1.462 0.397 -0.702", "Ge 0.236 0.359 2.956", "F -0.260 1.988 3.553", "F 1.444 1.140 1.893", "F 0.761 -0.100 4.575", "F 0.822 -1.252 2.333", "O -2.459 1.253 -1.440", "O -1.401 -0.030 2.340", "O -1.886 -0.902 -0.038", "O -0.051 1.946 -2.035", "H 2.103 -1.725 1.210", "H 3.538 -1.240 -2.348", "H 0.179 -2.795 -1.405", "H -1.023 1.688 -1.840", "H -3.035 1.089 -2.208", "H -2.913 1.932 -0.911", "H -2.148 -0.090 -0.577", "H 0.573 1.301 -1.524", "H -1.662 -0.583 0.906", "H -1.053 -1.291 -0.459", "H -2.035 0.682 2.540", "H 1.515 0.757 0.211", "H 0.110 1.839 -2.992"], "saddle 5": ["O -1.728 1.391 1.069", "Si -0.183 1.951 1.067", "O -0.157 3.182 2.123", "O 0.324 2.388 -0.435", "O 0.799 0.700 1.400", "Ge 1.531 -1.962 0.666", "F 2.076 -3.629 0.483", "F -0.196 -2.468 1.069", "F 3.136 -1.210 0.383", "F 1.713 -1.621 2.406", "O -2.300 -1.085 0.504", "O 0.999 -1.343 -0.943", "O 1.803 0.796 -1.867", "O -1.599 -1.371 -1.941", "H -2.483 1.998 1.133", "H 0.625 3.751 2.200", "H -0.109 3.113 -0.913", "H -2.162 -1.156 -0.508", "H -1.536 -1.613 0.877", "H -2.136 -0.117 0.753", "H 1.246 1.484 -1.378", "H -1.945 -2.153 -2.403", "H 1.482 -0.158 -1.493", "H 1.583 0.852 -2.815", "H 0.054 -1.468 -1.195", "H 0.881 0.376 2.311", "H -1.717 -0.626 -2.553"], "held point 2": ["O -0.979 -1.877 0.827", "Si -1.639 -1.236 -0.522", "O -0.639 -1.245 -1.818", "O -3.013 -1.958 -0.981", "O -1.810 0.332 -0.098", "Ge -2.209 1.900 -0.674", "F -1.814 3.084 0.513", "F -3.902 2.067 -0.976", "F -1.409 2.319 -2.145", "F 2.005 0.646 1.973", "O 2.957 -1.175 0.126", "O 1.684 0.056 -1.703", "O 0.050 -0.377 2.855", "O 1.217 2.077 -0.239", "H -0.818 -2.830 0.903", "H -0.617 -2.004 -2.423", "H -3.697 -2.191 -0.335", "H 2.750 -0.582 0.880", "H 2.247 -0.496 -1.031", "H 3.924 -1.164 0.041", "H -0.361 -0.931 2.145", "H 0.818 -0.431 -1.818", "H 1.475 0.933 -1.190", "H -0.615 0.290 3.095", "H 1.125 0.205 2.373", "H 1.517 1.722 0.626", "H 1.756 2.866 -0.405"], "intermediate 5": ["O -0.114 3.254 1.383", "Si 0.287 1.770 0.867", "O 1.269 1.831 -0.453", "O 0.981 1.000 2.140", "O -0.932 0.784 0.467", "Ge -2.111 0.596 -0.829", "F -3.839 0.785 -0.592", "F -1.591 -0.034 -2.408", "F -1.951 2.283 -1.421", "F -0.299 -2.429 0.532", "O 1.563 -2.160 -1.296", "O 0.552 -1.543 2.587", "O -2.334 -1.237 -0.207", "O 1.173 0.018 -2.365", "H -0.404 3.930 0.751", "H 2.002 2.466 -0.500", "H 1.632 1.446 2.705", "H 0.225 0.011 -2.625", "H 2.425 -2.191 -0.851", "H 0.879 -2.293 -0.587", "H 1.385 -1.991 2.818", "H 0.758 -0.563 2.450", "H -1.481 -1.745 0.079", "H -2.881 -1.825 -0.757", "H 0.176 -1.955 1.660", "H 1.368 -0.944 -1.880", "H 1.262 0.736 -1.666"], "saddle 6": ["O -0.898 -1.980 -2.908", "Si 0.193 -1.050 -2.144", "O 1.401 -0.922 -3.218", "O 0.709 -1.752 -0.725", "O -0.349 0.402 -1.660", "Ge -1.674 0.980 -0.615", "F -2.548 -0.586 -0.688", "F -2.757 1.913 -1.631", "F -2.271 1.257 1.026", "F -0.116 -0.595 1.127", "O 1.351 -4.213 -0.559", "O -0.522 2.526 -0.257", "O -0.057 3.207 2.239", "O 1.090 0.953 2.665", "H -1.764 -2.099 -2.489", "H 2.217 -0.456 -2.981", "H 0.967 -2.744 -0.640", "H 0.337 -1.205 0.299", "H 0.348 2.470 -0.692", "H 0.675 -4.744 -0.106", "H 0.509 3.991 2.347", "H -0.381 2.821 0.698", "H 0.637 1.870 2.568", "H 2.165 -4.354 -0.049", "H -0.853 3.374 2.774", "H 0.971 0.644 3.583", "H 0.621 0.294 2.038"], "intermediate 6": ["O -0.468 2.796 1.092", "Si 0.559 1.588 0.724", "O 1.783 2.141 -0.253", "O 1.102 0.990 2.150", "O -0.009 0.329 -0.076", "Ge -1.345 -0.348 -1.072", "F -2.428 1.071 -0.924", "F -2.587 -1.297 -1.959", "F -0.632 0.253 -2.661", "F 1.048 -2.800 0.882", "O -0.192 -1.965 -1.291", "O -0.176 -1.405 2.455", "O -2.107 -1.127 0.595", "O 1.664 1.359 -2.688", "H -0.836 3.350 0.386", "H 2.243 2.975 -0.066", "H 1.369 1.580 2.872", "H 0.766 0.891 -2.735", "H -0.659 -2.730 -1.673", "H 0.294 -2.285 -0.483", "H -0.341 -1.753 3.347", "H 0.303 -0.543 2.552", "H -1.459 -1.260 1.345", "H -2.616 -1.950 0.485", "H 0.581 -2.256 1.593", "H 2.360 0.701 -2.877", "H 1.785 1.694 -1.720"]}, "run_times": ["search by a learned potential (OrbMol-v2) plus a model of solvation (27 atoms): 740 s on 32 vCPUs (AMD EPYC).", "convergence of saddles, with the descents to their ends, by B3LYP-D4 in C-PCM water, in PySCF, 9 runs (27 atoms): 364 to 1,360 s each on 16 vCPUs (AMD EPYC, Intel Xeon).", "relaxation of the lowest candidates by B3LYP-D4 in C-PCM water, in PySCF, 10 runs (27 atoms): 44 to 806 s each on 16 vCPUs (AMD EPYC, Intel Xeon).", "vibrations by B3LYP-D4 in C-PCM water, in PySCF, 16 runs (27 atoms): 581 to 884 s each on 32 vCPUs (AMD EPYC, Intel Xeon).", "def2-TZVPD single points in PySCF, in four functionals in SMD water, and in ωB97M-V also in C-PCM and a vacuum, 18 runs (27 atoms): 614 to 1,287 s each on 8 vCPUs (AMD EPYC, Intel Xeon).", "search by a learned potential (OrbMol-v2) plus a model of solvation, 2 runs (12 to 15 atoms): 94 to 392 s each on 16 vCPUs (AMD EPYC, Intel Xeon).", "relaxation of the lowest candidates by B3LYP-D4 in C-PCM water, in PySCF (12 atoms): 266 s on 8 vCPUs (AMD EPYC).", "vibrations by B3LYP-D4 in C-PCM water, in PySCF (12 atoms): 109 s on 16 vCPUs (AMD EPYC).", "relaxation of the lowest candidates by B3LYP-D4 in C-PCM water, in PySCF, 4 runs (2 to 15 atoms): 12 to 165 s each on 4 vCPUs (AMD EPYC, Intel Xeon).", "vibrations by B3LYP-D4 in C-PCM water, in PySCF, 4 runs (2 to 15 atoms): 7 to 311 s each on 4 vCPUs (AMD EPYC).", "search by a learned potential (OrbMol-v2) plus a model of solvation, 3 runs (2 to 9 atoms): 11 to 208 s each on 4 vCPUs (AMD EPYC).", "def2-TZVPD single points in PySCF, in four functionals in SMD water, and in ωB97M-V also in C-PCM and a vacuum, 5 runs (2 to 15 atoms): 11 to 450 s each on 4 vCPUs (AMD EPYC, Intel Xeon)."]}